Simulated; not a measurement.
{"formula": "RbYSe4", "space_group": "P4/nbm", "property": "orbital make-up of the electronic states", "method": {"name": "r²SCAN+rVV10, with Löwdin's projections of the states", "program": "our DFT code", "known_error": "In our tests on 61 crystals, our DFT code and VASP agreed within 0.05 eV on a centre and 1 point on a share nine times in ten, but another choice of orbitals often changes a share by 10 to 60% of itself, and typically moves a centre by 0.1 eV, or by 0.3 for an early metal's d and 0.7 for a metal's p."}, "notes": ["Our DFT code projects the states on free atoms' orbitals, made orthogonal by Löwdin's method, and our own script averages over energy, so counts and shares are approximate.", "A shell's centre is the mean energy of the middle 80% of its filled states, over all its element's atoms, and its marks are the means around their 10% and 90% points. Its count includes its share of the bonds, so a formally empty shell has one too.", "Energies are from the valence-band top, and states are counted down to −17 eV. A shell may have gaps between its marks, so its centre is a mean and needn't be a level. Weight in a distant band can pull a mark far out, and the centre too.", "The shares of the highest filled and the lowest empty state are means over any states that are degenerate with them. Those within 0.3 eV can differ, since a flatter band nearby can outweigh that state.", "The rest of the states lies in shells that aren't named, such as most elements' outer s, or in no orbital, as between the atoms. Most metals' empty p shells aren't projected on, so their neighbours' counts and shares take in part of that weight.", "The d shell of Y is wide enough to take in part of the neighbours' states, so its weight in the filled states can be too high.", "These states are calculated without spin–orbit coupling, which would split Rb 4p and Se 4p."], "caution": "The crystal's structure or ground state is in some doubt; see the notes after the results.", "values": {"filled_shells": {"Rb 4p": {"electrons_per_atom": 6.0, "centre_eV": -11.53, "lower_mark_eV": -11.9, "upper_mark_eV": -11.4}, "Y 4d": {"electrons_per_atom": 1.8, "centre_eV": null, "lower_mark_eV": null, "upper_mark_eV": -1.4}, "Se 4p": {"electrons_per_atom": 4.5, "centre_eV": -3.22, "lower_mark_eV": -5.8, "upper_mark_eV": -1.4}}, "shares_within_0.3_eV_of_the_valence_band_top_percent": {"Se 4p": 89, "Y 4d": 9, "the rest": 1}, "shares_within_0.3_eV_of_the_conduction_band_bottom_percent": {"Se 4p": 61, "Y 4d": 22, "the rest": 16}, "shares_of_the_highest_filled_state_percent": {"Se 4p": 91, "Y 4d": 8, "the rest": 1}, "shares_of_the_lowest_empty_state_percent": {"Se 4p": 56, "Y 4d": 24, "the rest": 19}}, "structure": {"origin_choice": 2, "cell": {"a": 6.258, "c": 8.495}, "sites": [["Rb", "2a", 0.25, 0.25, 0], ["Y", "2b", 0.25, 0.25, 0.5], ["Se", "8m", 0.1144, 0.8856, 0.2989]], "relaxed_in": "r²SCAN+rVV10", "starting_structure": "a calculated one, made by putting other elements into a structure from the Materials Project or the Crystallography Open Database and relaxing it with the learned potential PET-OMat"}, "ground_state": {"method": "r²SCAN+rVV10", "program": "our DFT code", "energy_above_hull_meV_per_atom": 0, "magnetic_order": "none"}, "notes_on_the_results": {"notes": ["Part of Y 4d lies far down, among the s bands, which pull its lower mark down to −12.4 eV, and can pull its centre too, which comes out at −3.84 eV, so neither is given as a value.", "The highest energy at which Rb 4p holds most of the states is −11.29 eV, and the next band begins 5.45 eV above that.", "The remaining notes are on the crystal's structure and ground state.", "At its size, the gap in r²SCAN+rVV10 is typically 20 to 40% too narrow, by our tests, and can be under half the real one."]}, "run_times": {"this_property": ["Our DFT code, r²SCAN+rVV10 single point with density of states (12 atoms, 100 k-points, 567-point k-mesh for the density of states): 18 s on 16 vCPUs (Intel Xeon)."]}}